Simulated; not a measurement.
{"formula": "Na2LuMoO4(PO4)", "space_group": "Ibca", "property": "point defect", "of": {"defect": "Na vacancy"}, "method": {"name": "r²SCAN supercell at one k-point, searched from several starting structures in PBEsol, corrected for its size, and set against HSE06's band edges", "program": "VASP 6.6.1, with our DFT code for the band edges and the permittivity, and pydefect 0.10.1 for the correction", "known_error": "This sort of defect wasn't checked systematically, but donors' levels deeper than 0.1 eV were 0.4 eV from measured ones on average, and anion vacancies' 0.6 eV, and localised holes were up to 0.8 eV too deep; formation energies were 0.5 eV off for Schottky and Frenkel pairs, nearly all in halides, and a like calculation of neutral oxygen vacancies was 0.8 eV off."}, "notes": ["Charges from +3 to −1 were calculated, in a supercell of 104 atoms whose images lie 11.3 Å apart. There, at one mean-value k-point, away from Γ, VASP relaxed 14 defect structures with PBEsol, and then, with r²SCAN, the best at each charge that the defect held. A relaxation stops, often at its first step in the second functional, once it is predicted to gain under 4 meV more in the first or 8 meV in the second, and that gain is counted. One that runs out of steps may have up to 50 meV left. The size correction (after Kumagai and Oba) uses a static permittivity of 6 to 26 by axis.", "Only the nearest neighbours are listed, so longer bonds may be left out. In such a compound of Mo, HSE06's gap may be too wide as well as too narrow, and the levels' depths err with it. The edges' error also passes into the formation energies of charged states, and of those with a shallow or localised carrier.", "The remaining notes are on the crystal's structure and ground state.", "In a wide-gap oxide of Ti, V, Nb, Ta, Mo or W, the gap in r²SCAN is typically 0 to 15% below the measured edge of absorption, by our tests."], "caution": "Some of these results are doubtful; see the notes after them.", "values": {"host_band_gap_eV": 5.71, "stable_charges": null, "transition_levels": [{"charges": "+2/+1", "above_valence_band_eV": null, "below_conduction_band_eV": null}, {"charges": "+1/0", "above_valence_band_eV": null, "below_conduction_band_eV": null}, {"charges": "0/-1", "above_valence_band_eV": 1.4, "below_conduction_band_eV": 4.31, "kind": "hole localised at the defect"}], "formation_energy_with_fermi_level_at_valence_band_top_eV": {"+2": 0.49, "+1": null, "0": 2.04, "-1": 3.45}, "formation_energy_with_fermi_level_in_mid_gap_eV": 0.59, "growth_for_these_energies": {"favours_the_defect": "most", "chemical_potentials_from_elements_at_0_K_eV": {"Na": -3.0}, "in_equilibrium_with": ["the phases into which the crystal would decompose, in its place", "O₂ gas at 1000 K and 1 bar", "solid Na₂MoO₄ from the Materials Project", "solid Na₂Mo₂O₇ from the Materials Project"]}, "opposite_growth": {"chemical_potentials_from_elements_at_0_K_eV": {"Na": -1.52}, "in_equilibrium_with": ["the phases into which the crystal would decompose, in its place", "solid LuPO₄ from the Materials Project", "solid Na₂MoO₄ from the Materials Project", "solid Lu₅Mo₂O₁₂ (structure by analogy)", "solid NaMo₄O₆ from the Materials Project", "solid Na₃Lu(PO₄)₂ (structure by analogy)"], "adds_to_formation_energy_eV": 1.48}, "unpaired_electrons": {"+2": 1, "+1": 0, "0": 1, "-1": 0}, "capture_of_a_carrier": {"charge_before": 0, "captures": "electron", "zero_phonon_line_eV": 4.31, "relaxation_energy_eV": 1.47, "mean_phonon_energy_meV": 78, "huang_rhys_factor": 18.8, "classical_barrier_to_nonradiative_capture_eV": 1.38, "emission_peak_if_radiative_eV": 2.84, "emission_width_at_300_K_eV": 0.84}}, "structure": {"cell": {"a": 6.772, "b": 11.962, "c": 17.936}, "sites": [["Na", "16f", 0.0077, 0.0588, 0.1536], ["Lu", "8d", 0.25, 0.3207, 0], ["Mo", "8e", 0, 0.25, 0.3239], ["P", "8d", 0.25, 0.0676, 0], ["O", "16f", 0.0387, 0.1296, 0.7701], ["O", "16f", 0.0728, 0.1482, 0.0069], ["O", "16f", 0.214, 0.2278, 0.3802], ["O", "16f", 0.2402, 0.009, 0.5684]], "relaxed_in": "r²SCAN", "starting_structure": "a calculated one from the Materials Project"}, "ground_state": {"method": "r²SCAN", "program": "our DFT code", "energy_above_hull_meV_per_atom": 19, "magnetic_order": "none"}, "notes_on_the_results": {"notes": ["Aligned by the mean electrostatic potential, HSE06's valence-band top lies 0.80 eV below r²SCAN's, and its conduction-band bottom 0.37 eV above r²SCAN's, whose gap is 4.55 eV with the supercell's settings. Unless it is said below, a deep level stays put while those edges move, so its depth changes by that edge's shift.", "The charges' crossing (+2/−1) lies 0.98 eV above the valence-band top. At the level (0/−1) the hole is localised on a single O (one with 1 Lu, 1 Na and 1 P neighbours). Its energy is taken from the orbital that it empties, in the distorted cell with that orbital filled, since r²SCAN would spread it out, and moves with the valence-band top from r²SCAN to HSE06.", "At a charge of −1, one Na atom nearby moves 1.8 Å, to lie between two empty sites, and then has 5 O at 2.33 to 2.66 Å, while one other Na atom moves 1.4 Å towards the site. At a charge of +2, with one unpaired electron and 86% of the atoms' spin on two O, one O atom nearby moves 1.8 Å towards the site, and then has 1 Mo at 1.72 Å, while 3 other O atoms move 1.5 to 1.6 Å, and two O have formed a bond of 1.33 Å. At a charge of 0 the defect has the localised hole. 70% of its orbital is on one O, with 17% on another O nearby. The first O's bond to P, of 1.53 Å, lengthens by 0.07 Å, its bond to Lu, of 2.30 Å, lengthens by 0.22 Å, and its bond to Na, of 2.33 Å, lengthens by 0.20 Å.", "At a charge of +1 it or the atoms near it can rearrange, but the best such structure that was found misses being stable by 0.59 eV where it comes nearest: one O atom nearby moves 1.2 Å towards the site, and then has 1 Mo at 1.71 Å, while 3 other O atoms move 0.8 to 1.1 Å, and two O have formed a bond of 1.44 Å.", "These energies put the crystal 19 meV per atom above its competing phases of other formulas, which is within the functional's error, so it is taken as level with them, which narrows the chemical potentials' range or fixes them.", "At a charge of 0 the defect can capture an electron from the conduction-band bottom, which frees 4.31 eV. The atoms then move, by 3.5 amu^½ Å in mass-weighted distance, and give 1.47 eV to phonons, so the emission peaks at 2.84 eV. Of that relaxation, 0.45 eV is the correction for the cell's size, mostly for the ions' polarisation beyond it. The motion and its forces are only those within the cell. By the forces that set off that motion, the phonons' mean energy is 78 meV, and so the Huang–Rhys factor is 19. That makes the band 0.80 eV wide at half its height in the cold, and 0.84 eV at 300 K. The two states' parabolas cross 1.4 eV up, which is the classical barrier to capture without light. Any error in HSE06's gap passes into these energies. Stiff modes rule the phonons' mean energy, so the Huang–Rhys factor is a lower bound. The electron is taken from its band's edge, though by this method it first traps itself in this crystal, by 1.40 eV, which would lower the zero-phonon line by as much. In our tests in GaN, this method's emission peaks were 0.15 to 0.9 eV too low.", "The closed shell at a charge of +1 came out unstable beside a stable open one, from whose structure it wasn't started. So a lower form or spin of it may have been missed, and its energy and levels aren't settled. With the Fermi level at the valence-band top, Lu on Na's site and a distant vacancy of Lu together cost 2.2 eV less, so there this vacancy may turn into such a pair. By this method a hole also traps itself in the perfect crystal, by 0.95 eV, so no more than the rest of its depth binds it to the defect.", "These numbers aren't settled, and are only for information. The charges that came out stable are +2, 0 and −1. With the Fermi level at the valence-band top, the formation energy came out at 1.86 eV at a charge of +1. Counted from the valence-band top, the runs put the level (+2/0) at 0.78 eV.", "O₂ is taken as no richer than at 1000 K and 1 bar, and all else is at 0 K. With the Fermi level less than 2.27 eV below the conduction-band bottom its energy is below zero, so it would form until it had pushed the Fermi level back."]}, "run_times": {"this_property": ["Our DFT code, r²SCAN single point (52 atoms, 16 k-points): 37 s on 4 vCPUs (Intel Xeon).", "Our DFT code, HSE06 single point with band energies (52 atoms, 16 k-points, bands at 2 k-points): 4.6 min on 32 vCPUs (Intel Xeon).", "Our DFT code, r²SCAN single point with band energies (52 atoms, 45 k-points, bands at 4 k-points): 22 s on 16 vCPUs (Intel Xeon).", "Our DFT code, r²SCAN DFPT Γ-point phonons, permittivity and Born charges with their ground state (52 atoms, 16 k-points, further k-points of its own for the field's response): 9.2 min on 16 vCPUs (Intel Xeon).", "pydefect, finite-size charge corrections, 23 runs: 2 to 4 s each on 4 vCPUs (AMD EPYC), summing to 63 s.", "Its runs, timed or not, include those on the perfect crystal, and any on an element, but not those behind its hull of competing phases."]}}